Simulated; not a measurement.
{"formula": "GaSn2Bi", "space_group": "P4/mmm", "property": "plasma frequency and Fermi velocity", "method": {"name": "r²SCAN+rVV10", "program": "The DFT code and BoltzTraP2 26.3.1", "known_error": "In our tests on 28 metals, its plasma frequencies missed the measured ones by 13% in the median and were mostly too high, most of all in the magnets Fe and FeSn, at 1.7 and 2.6 times the measured."}, "notes": ["BoltzTraP2 interpolated the bands from 8265 irreducible k-points. The sums over the Fermi surface are at 300 K, without spin–orbit coupling. The plasma frequency is Drude's, unscreened. All electrons are taken to have one mean free path λ, which isn't calculated. Correlations that make electrons heavier are left out."], "caution": "The crystal's structure or ground state is in some doubt; see the notes after the results.", "values": {"plasma_frequency_eV": 7.87, "rms_fermi_velocity_1e5_m_per_s": 11.8, "resistivity_times_mean_free_path_1e-16_ohm_m2": 9.99, "lowest_plasma_frequency_eV": 7.46, "highest_plasma_frequency_eV": 8.64, "resistivity_times_mean_free_path_along_best_axis_1e-16_ohm_m2": 8.69, "resistivity_times_mean_free_path_along_worst_axis_1e-16_ohm_m2": 10.8}, "structure": {"cell": {"a": 4.634, "c": 4.897}, "sites": [["Ga", "1a", 0, 0, 0], ["Sn", "2e", 0, 0.5, 0.5], ["Bi", "1c", 0.5, 0.5, 0]], "relaxed_in": "r²SCAN+rVV10", "starting_structure": "a calculated one from the Alexandria database"}, "ground_state": {"method": "r²SCAN+rVV10", "program": "dft", "energy_above_hull_meV_per_atom": 208, "magnetic_order": "none"}, "notes_on_the_results": {"notes": ["The plasma frequency is 7.46 eV in the ab plane and 8.64 along c, with a root mean square of 7.87. On their own k-mesh, these sums have 0.45 states per eV and atom at the Fermi level.", "The resistivity times λ is 10.8 × 10⁻¹⁶ Ω m² in the ab plane and 8.69 along c, with a harmonic mean of 9.99.", "The remaining notes are on the crystal's structure and ground state.", "The crystal's relaxation moved far from the starting structure."]}, "run_times": {"this_property": ["r²SCAN+rVV10 single point with band energies, 7 runs (4 atoms, 400 k-points): from 10 s (bands at 80 k-points) to 21 s (bands at 320 k-points) on 4 vCPUs (AMD EPYC), summing to 1.8 min.", "r²SCAN+rVV10 single point with band energies, 6 runs (4 atoms, 400 k-points): from 8 s (bands at 448 k-points) to 23 s (bands at 2,755 k-points) on 16 vCPUs (AMD EPYC), summing to 87 s.", "BoltzTraP2, band interpolation and Boltzmann transport, 5 runs (4 atoms, 5 bands): from 11 s (80 irreducible k-points) to 86 s (3,045 irreducible k-points) on 4 vCPUs (AMD EPYC), summing to 2.2 min.", "BoltzTraP2, band interpolation and Boltzmann transport (4 atoms, 5 bands, 8,265 irreducible k-points): 8.7 min on 32 vCPUs (AMD EPYC).", "Together these used 5.3 vCPU-hours."]}}